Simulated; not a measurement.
{"formula": "Mg6ZrS8", "space_group": "Fm-3m", "property": "band gap under pressure", "method": {"name": "r²SCAN, from cells of slightly less and more volume with the shape and atoms relaxed, at 0 K", "program": "dft", "known_error": "In our tests of r²SCAN on nine mostly stiff crystals without moments, the gap's dE/d ln V was on average 1.0 eV from the measured one and its dE/dP 7 meV per GPa, though a soft crystal's error per GPa can be many times that."}, "notes": ["The remaining notes are on the crystal's structure and ground state.", "The gap in r²SCAN is typically 20 to 30% too narrow, by our tests."], "structure": {"cell": {"a": 10.441}, "sites": [["Mg", "24d", 0, 0.25, 0.25], ["Zr", "4a", 0, 0, 0], ["S", "8c", 0.25, 0.25, 0.25], ["S", "24e", 0.2457, 0, 0]], "relaxed_in": "r²SCAN", "starting_structure": "a calculated one, made by putting other elements into a structure from the Materials Project or the Crystallography Open Database and relaxing it with the learned potential PET-OMat"}, "values": {"gap_slope_with_pressure_meV_per_GPa": -21.1, "gap_slope_with_log_volume_eV": 1.43, "least_direct_gap_slope_with_log_volume_eV": 2.1, "hydrostatic_bulk_modulus_GPa": 68.0}, "ground_state": {"method": "r²SCAN", "program": "dft", "energy_above_hull_meV_per_atom": 17, "band_gap_eV": 2.4, "magnetic_order": "none"}, "notes_on_the_results": {"notes": ["With 2% less and more volume (steps of 0.02 in ln V), and the shape and atoms relaxed, the pressure changes by +1.42 and −1.30 GPa, which is a bulk modulus of 68.0 GPa.", "The r²SCAN gap changes by −30 meV when squeezed and by +27 meV when stretched, so dE/d ln V is 1.43 eV and dE/dP is −21.1 meV per GPa.", "The least direct gap changes by −43 meV when squeezed and by +41 meV when stretched, so its dE/d ln V is 2.10 eV and its dE/dP is −30.9 meV per GPa."]}, "run_times": {"this_property": ["r²SCAN relaxation in a fixed cell, 3 runs (15 atoms, 5×5×5 k-mesh): from 9 s (2 steps) to 12 s (3 steps) on 4 vCPUs (AMD EPYC), summing to 32 s.", "r²SCAN single point with band energies, 3 runs (15 atoms, 3×3×3 k-mesh, bands at 9 k-points): 6 to 8 s each on 4 vCPUs (AMD EPYC), summing to 21 s.", "Together these used 3.5 vCPU-minutes."]}}